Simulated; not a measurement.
{"formula": "Sr2AgZn3", "space_group": "Cm", "property": "electric field gradients and quadrupole couplings", "method": {"name": "r²SCAN", "program": "dft", "known_error": "In our tests on 74 crystals, 83 quadrupole couplings of various elements lay typically 10% from the measured ones, and within 25% four times in five, though small ones can be far off."}, "notes": ["The gradients are for atoms at rest. Vzz is the tensor's principal value of largest size. A coupling is the size of eQVzz/h, for the isotope's tabulated quadrupole moment Q (Stone, IAEA, INDC(NDS)-0833, 2021). A site's number counts its element's sites in the structure's order."], "caution": "Some of these results are doubtful; see the notes after them.", "values": {"sites": {"Sr1": {"Vzz_1e21_V_per_m2": -1.79, "asymmetry": 0.61, "isotope": "87Sr", "quadrupole_coupling_size_MHz": 13.2, "highest_NQR_line_MHz": 2.13}, "Sr2": {"Vzz_1e21_V_per_m2": 1.34, "asymmetry": 0.96, "isotope": "87Sr", "quadrupole_coupling_size_MHz": 9.85, "highest_NQR_line_MHz": 1.51}, "Ag": {"Vzz_1e21_V_per_m2": 4.97, "asymmetry": 0.09}, "Zn1": {"Vzz_1e21_V_per_m2": 3.19, "asymmetry": 0.91, "Vzz_axis": "at 88° to its shortest bond (to Zn)", "isotope": "67Zn", "quadrupole_coupling_size_MHz": 9.42, "highest_NQR_line_MHz": 2.53}, "Zn2": {"Vzz_1e21_V_per_m2": -2.07, "asymmetry": 0.72, "Vzz_axis": "at 33° to its shortest bond (to Zn)", "isotope": "67Zn", "quadrupole_coupling_size_MHz": 6.1, "highest_NQR_line_MHz": 1.69}, "Zn3": {"Vzz_1e21_V_per_m2": -2.41, "asymmetry": 0.54, "Vzz_axis": "along b", "isotope": "67Zn", "quadrupole_coupling_size_MHz": 7.1, "highest_NQR_line_MHz": 2.03}}}, "structure": {"cell": {"a": 10.915, "b": 4.782, "c": 7.716, "beta": 134.72}, "sites": [["Sr", "2a", 0, 0, 0], ["Sr", "2a", 0.106, 0, 0.609], ["Ag", "2a", 0.3917, 0, 0.5787], ["Zn", "2a", 0.389, 0, 0.2057], ["Zn", "2a", 0.7104, 0, 0.3923], ["Zn", "2a", 0.725, 0, 0.0541]], "relaxed_in": "r²SCAN", "starting_structure": "a calculated one from the Open Quantum Materials Database"}, "ground_state": {"method": "r²SCAN", "program": "dft", "energy_above_hull_meV_per_atom": 12, "magnetic_order": "none"}, "notes_on_the_results": {"notes": ["At Sr1, Sr2 and Ag, a coarser mesh of k-points may change the gradient by up to a quarter, or by 0.04 × 10²¹ V/m² where it is small.", "Where the asymmetry is near 1, Vzz's sign and axis say little."]}, "run_times": {"this_property": ["r²SCAN single point with electric field gradients, 2 runs (6 atoms): 19 s (1,296 k-points) and 37 s (2,916 k-points) on 16 vCPUs (AMD EPYC)."]}}